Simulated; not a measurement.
{"series": "H₂ splitting across the bonds of phosphosilicate glass with one P to eight Si", "what_changes": "the bond", "about": "These values are gathered from the members' own records, and the series may have further members that aren't given here. A pair of members is compared in the methods that have both. The methods disagree on it if two put it in opposite orders, each by more than any stated margin, and it's otherwise too close to tell if one is within that margin. Signs are counted likewise. A percentage is null where the mean size is within the margin. Agreement between methods doesn't show that they're right.", "quantities": [{"quantity": "the lowest top over the free gas, in eV", "methods_and_checks": ["Plane-wave PAW DFT in VASP 6.6.1, at Γ, in periodic amorphous cells with no surface, which a learned potential quenched or annealed and DFT relaxed. The learned potential PET-MAD searched the bonds, and r²SCAN+rVV10 repeated a few. The other methods are single points at its structures. A molecule H–Y splits across a bond M–X, to give M–Y and X–H. It reacts, with no second one to help it, and energies have no zero-point term. A top is a path's highest saddle, and its barrier counts from the lowest minimum found before it, inside the film. A lowest value is among the few bonds that DFT repeated, and a typical one is a mean over about three near the potential's median. Energies over the free gas include the strain of making room in a cell of fixed volume, which a surface would spare, and which can outweigh the bonds' own energies in a dense film or for a large molecule. At a metal, Y usually ends among several cations, of which M is only one and needn't be the nearest, so a film's different bonds can give much the same products. In a silicate X may have no second Si, so that the reaction there cuts no bridge between two Si. These reactions missed our thin check against measurements: the lowest energies of reaction were about 1.1 eV (530%) too low, the measured ones lay between our lowest and typical ones, and one of three orders was wrong. In small molecules all four functionals put such tops about 0.2 eV (15%) under CCSD(T)'s, so their agreement doesn't bound the error. A typical value is also unsure by about 0.2 eV (11 to 27%), from the choice of bonds. In films with a metal, a harder search moved values by up to 0.4 eV (about half their size), and a large molecule's typical ones by far more."], "members": [{"member": "P=O", "note": "M and X stay bonded. The path's stretches weren't all joined by saddles' own descents, so it may have a further hump.", "r²SCAN+rVV10": 1.53, "r²SCAN": 1.62, "rev-vdW-DF2": 1.54, "PBE0-D3(BJ)": 1.49}, {"member": "P–O", "note": "The path's stretches weren't all joined by saddles' own descents, so it may have a further hump.", "r²SCAN+rVV10": 1.66, "r²SCAN": 1.76, "rev-vdW-DF2": 1.55, "PBE0-D3(BJ)": 1.6}, {"member": "Si–O", "r²SCAN+rVV10": 2.01, "r²SCAN": 2.1, "rev-vdW-DF2": 1.98, "PBE0-D3(BJ)": 1.98}], "agreement": {"margin": 0.1, "all methods": {"on_each_member's_sign": {"agree": 3, "disagree": 0}, "on_each_pair's_order": {"agree": 2, "disagree": 0, "too_close_to_tell": 1}}, "r²SCAN against r²SCAN+rVV10": {"on_each_member's_sign": {"agree": 3, "disagree": 0}, "on_each_pair's_order": {"agree": 3, "disagree": 0}, "mean_difference": 0.0933, "mean_absolute_difference_as_percent_of_the_mean_size": 5.4, "mean_absolute_difference_in_changes_between_members_as_percent_of_their_mean_size": 2.1}, "rev-vdW-DF2 against r²SCAN+rVV10": {"on_each_member's_sign": {"agree": 3, "disagree": 0}, "on_each_pair's_order": {"agree": 2, "disagree": 0, "too_close_to_tell": 1}, "mean_difference": -0.0433, "mean_absolute_difference_as_percent_of_the_mean_size": 2.9, "mean_absolute_difference_in_changes_between_members_as_percent_of_their_mean_size": 25.0}, "PBE0-D3(BJ) against r²SCAN+rVV10": {"on_each_member's_sign": {"agree": 3, "disagree": 0}, "on_each_pair's_order": {"agree": 3, "disagree": 0}, "mean_difference": -0.0433, "mean_absolute_difference_as_percent_of_the_mean_size": 2.5, "mean_absolute_difference_in_changes_between_members_as_percent_of_their_mean_size": 6.3}}}, {"quantity": "the barrier at the bond with the lowest top, in eV", "methods_and_checks": ["Plane-wave PAW DFT in VASP 6.6.1, at Γ, in periodic amorphous cells with no surface, which a learned potential quenched or annealed and DFT relaxed. The learned potential PET-MAD searched the bonds, and r²SCAN+rVV10 repeated a few. The other methods are single points at its structures. A molecule H–Y splits across a bond M–X, to give M–Y and X–H. It reacts, with no second one to help it, and energies have no zero-point term. A top is a path's highest saddle, and its barrier counts from the lowest minimum found before it, inside the film. A lowest value is among the few bonds that DFT repeated, and a typical one is a mean over about three near the potential's median. Energies over the free gas include the strain of making room in a cell of fixed volume, which a surface would spare, and which can outweigh the bonds' own energies in a dense film or for a large molecule. At a metal, Y usually ends among several cations, of which M is only one and needn't be the nearest, so a film's different bonds can give much the same products. In a silicate X may have no second Si, so that the reaction there cuts no bridge between two Si. These reactions missed our thin check against measurements: the lowest energies of reaction were about 1.1 eV (530%) too low, the measured ones lay between our lowest and typical ones, and one of three orders was wrong. In small molecules all four functionals put such tops about 0.2 eV (15%) under CCSD(T)'s, so their agreement doesn't bound the error. A typical value is also unsure by about 0.2 eV (11 to 27%), from the choice of bonds. In films with a metal, a harder search moved values by up to 0.4 eV (about half their size), and a large molecule's typical ones by far more."], "members": [{"member": "P=O", "note": "M and X stay bonded. The path's stretches weren't all joined by saddles' own descents, so it may have a further hump.", "r²SCAN+rVV10": 1.37, "r²SCAN": 1.37, "rev-vdW-DF2": 1.32, "PBE0-D3(BJ)": 1.35}, {"member": "P–O", "note": "The path's stretches weren't all joined by saddles' own descents, so it may have a further hump.", "r²SCAN+rVV10": 1.49, "r²SCAN": 1.5, "rev-vdW-DF2": 1.34, "PBE0-D3(BJ)": 1.44}, {"member": "Si–O", "r²SCAN+rVV10": 2.12, "r²SCAN": 2.12, "rev-vdW-DF2": 2.09, "PBE0-D3(BJ)": 2.11}], "agreement": {"margin": 0.1, "all methods": {"on_each_member's_sign": {"agree": 3, "disagree": 0}, "on_each_pair's_order": {"agree": 2, "disagree": 0, "too_close_to_tell": 1}}, "r²SCAN against r²SCAN+rVV10": {"on_each_member's_sign": {"agree": 3, "disagree": 0}, "on_each_pair's_order": {"agree": 3, "disagree": 0}, "mean_difference": 0.00333, "mean_absolute_difference_as_percent_of_the_mean_size": 0.2, "mean_absolute_difference_in_changes_between_members_as_percent_of_their_mean_size": 1.3}, "rev-vdW-DF2 against r²SCAN+rVV10": {"on_each_member's_sign": {"agree": 3, "disagree": 0}, "on_each_pair's_order": {"agree": 2, "disagree": 0, "too_close_to_tell": 1}, "mean_difference": -0.0767, "mean_absolute_difference_as_percent_of_the_mean_size": 4.6, "mean_absolute_difference_in_changes_between_members_as_percent_of_their_mean_size": 16.0}, "PBE0-D3(BJ) against r²SCAN+rVV10": {"on_each_member's_sign": {"agree": 3, "disagree": 0}, "on_each_pair's_order": {"agree": 2, "disagree": 0, "too_close_to_tell": 1}, "mean_difference": -0.0267, "mean_absolute_difference_as_percent_of_the_mean_size": 1.6, "mean_absolute_difference_in_changes_between_members_as_percent_of_their_mean_size": 5.3}}}, {"quantity": "the lowest energy of reaction, in eV", "methods_and_checks": ["Plane-wave PAW DFT in VASP 6.6.1, at Γ, in periodic amorphous cells with no surface, which a learned potential quenched or annealed and DFT relaxed. The learned potential PET-MAD searched the bonds, and r²SCAN+rVV10 repeated a few. The other methods are single points at its structures. A molecule H–Y splits across a bond M–X, to give M–Y and X–H. It reacts, with no second one to help it, and energies have no zero-point term. A top is a path's highest saddle, and its barrier counts from the lowest minimum found before it, inside the film. A lowest value is among the few bonds that DFT repeated, and a typical one is a mean over about three near the potential's median. Energies over the free gas include the strain of making room in a cell of fixed volume, which a surface would spare, and which can outweigh the bonds' own energies in a dense film or for a large molecule. At a metal, Y usually ends among several cations, of which M is only one and needn't be the nearest, so a film's different bonds can give much the same products. In a silicate X may have no second Si, so that the reaction there cuts no bridge between two Si. These reactions missed our thin check against measurements: the lowest energies of reaction were about 1.1 eV (530%) too low, the measured ones lay between our lowest and typical ones, and one of three orders was wrong. In small molecules all four functionals put such tops about 0.2 eV (15%) under CCSD(T)'s, so their agreement doesn't bound the error. A typical value is also unsure by about 0.2 eV (11 to 27%), from the choice of bonds. In films with a metal, a harder search moved values by up to 0.4 eV (about half their size), and a large molecule's typical ones by far more."], "members": [{"member": "P=O", "note": "M and X stay bonded.", "r²SCAN+rVV10": 0.43, "r²SCAN": 0.53, "rev-vdW-DF2": 0.39, "PBE0-D3(BJ)": 0.35}, {"member": "P–O", "r²SCAN+rVV10": -0.38, "r²SCAN": -0.31, "rev-vdW-DF2": -0.32, "PBE0-D3(BJ)": -0.52}, {"member": "Si–O", "r²SCAN+rVV10": 0.51, "r²SCAN": 0.62, "rev-vdW-DF2": 0.66, "PBE0-D3(BJ)": 0.41}], "agreement": {"margin": 0.1, "all methods": {"on_each_member's_sign": {"agree": 3, "disagree": 0}, "on_each_pair's_order": {"agree": 2, "disagree": 0, "too_close_to_tell": 1}}, "r²SCAN against r²SCAN+rVV10": {"on_each_member's_sign": {"agree": 3, "disagree": 0}, "on_each_pair's_order": {"agree": 2, "disagree": 0, "too_close_to_tell": 1}, "mean_difference": 0.0933, "mean_absolute_difference_as_percent_of_the_mean_size": 21.2, "mean_absolute_difference_in_changes_between_members_as_percent_of_their_mean_size": 4.5}, "rev-vdW-DF2 against r²SCAN+rVV10": {"on_each_member's_sign": {"agree": 3, "disagree": 0}, "on_each_pair's_order": {"agree": 2, "disagree": 0, "too_close_to_tell": 1}, "mean_difference": 0.0567, "mean_absolute_difference_as_percent_of_the_mean_size": 18.9, "mean_absolute_difference_in_changes_between_members_as_percent_of_their_mean_size": 21.3}, "PBE0-D3(BJ) against r²SCAN+rVV10": {"on_each_member's_sign": {"agree": 3, "disagree": 0}, "on_each_pair's_order": {"agree": 2, "disagree": 0, "too_close_to_tell": 1}, "mean_difference": -0.107, "mean_absolute_difference_as_percent_of_the_mean_size": 24.2, "mean_absolute_difference_in_changes_between_members_as_percent_of_their_mean_size": 6.7}}}, {"quantity": "a typical top over the free gas, in eV", "methods_and_checks": ["Plane-wave PAW DFT in VASP 6.6.1, at Γ, in periodic amorphous cells with no surface, which a learned potential quenched or annealed and DFT relaxed. The learned potential PET-MAD searched the bonds, and r²SCAN+rVV10 repeated a few. The other methods are single points at its structures. A molecule H–Y splits across a bond M–X, to give M–Y and X–H. It reacts, with no second one to help it, and energies have no zero-point term. A top is a path's highest saddle, and its barrier counts from the lowest minimum found before it, inside the film. A lowest value is among the few bonds that DFT repeated, and a typical one is a mean over about three near the potential's median. Energies over the free gas include the strain of making room in a cell of fixed volume, which a surface would spare, and which can outweigh the bonds' own energies in a dense film or for a large molecule. At a metal, Y usually ends among several cations, of which M is only one and needn't be the nearest, so a film's different bonds can give much the same products. In a silicate X may have no second Si, so that the reaction there cuts no bridge between two Si. These reactions missed our thin check against measurements: the lowest energies of reaction were about 1.1 eV (530%) too low, the measured ones lay between our lowest and typical ones, and one of three orders was wrong. In small molecules all four functionals put such tops about 0.2 eV (15%) under CCSD(T)'s, so their agreement doesn't bound the error. A typical value is also unsure by about 0.2 eV (11 to 27%), from the choice of bonds. In films with a metal, a harder search moved values by up to 0.4 eV (about half their size), and a large molecule's typical ones by far more."], "members": [{"member": "P=O", "note": "It's over 3 bonds. M and X stay bonded at 3 of them.", "r²SCAN+rVV10": 2.11, "r²SCAN": 2.21, "rev-vdW-DF2": 2.06, "PBE0-D3(BJ)": 2.08}, {"member": "P–O", "note": "It's over 3 bonds. A doubt at one of them: The path's stretches weren't all joined by saddles' own descents, so it may have a further hump. A doubt at one of them: The path's stretches weren't all joined by saddles' own descents, so it may have a further hump. A doubt at one of them: The path's stretches weren't all joined by saddles' own descents, so it may have a further hump.", "r²SCAN+rVV10": 2.17, "r²SCAN": 2.28, "rev-vdW-DF2": 2.12, "PBE0-D3(BJ)": 2.16}, {"member": "Si–O", "note": "It's over 3 bonds.", "r²SCAN+rVV10": 2.7, "r²SCAN": 2.8, "rev-vdW-DF2": 2.59, "PBE0-D3(BJ)": 2.68}], "agreement": {"margin": 0.1, "all methods": {"on_each_member's_sign": {"agree": 3, "disagree": 0}, "on_each_pair's_order": {"agree": 2, "disagree": 0, "too_close_to_tell": 1}}, "r²SCAN against r²SCAN+rVV10": {"on_each_member's_sign": {"agree": 3, "disagree": 0}, "on_each_pair's_order": {"agree": 2, "disagree": 0, "too_close_to_tell": 1}, "mean_difference": 0.103, "mean_absolute_difference_as_percent_of_the_mean_size": 4.4, "mean_absolute_difference_in_changes_between_members_as_percent_of_their_mean_size": 1.7}, "rev-vdW-DF2 against r²SCAN+rVV10": {"on_each_member's_sign": {"agree": 3, "disagree": 0}, "on_each_pair's_order": {"agree": 2, "disagree": 0, "too_close_to_tell": 1}, "mean_difference": -0.07, "mean_absolute_difference_as_percent_of_the_mean_size": 3.0, "mean_absolute_difference_in_changes_between_members_as_percent_of_their_mean_size": 10.2}, "PBE0-D3(BJ) against r²SCAN+rVV10": {"on_each_member's_sign": {"agree": 3, "disagree": 0}, "on_each_pair's_order": {"agree": 2, "disagree": 0, "too_close_to_tell": 1}, "mean_difference": -0.02, "mean_absolute_difference_as_percent_of_the_mean_size": 0.9, "mean_absolute_difference_in_changes_between_members_as_percent_of_their_mean_size": 3.4}}}, {"quantity": "a typical barrier, in eV", "methods_and_checks": ["Plane-wave PAW DFT in VASP 6.6.1, at Γ, in periodic amorphous cells with no surface, which a learned potential quenched or annealed and DFT relaxed. The learned potential PET-MAD searched the bonds, and r²SCAN+rVV10 repeated a few. The other methods are single points at its structures. A molecule H–Y splits across a bond M–X, to give M–Y and X–H. It reacts, with no second one to help it, and energies have no zero-point term. A top is a path's highest saddle, and its barrier counts from the lowest minimum found before it, inside the film. A lowest value is among the few bonds that DFT repeated, and a typical one is a mean over about three near the potential's median. Energies over the free gas include the strain of making room in a cell of fixed volume, which a surface would spare, and which can outweigh the bonds' own energies in a dense film or for a large molecule. At a metal, Y usually ends among several cations, of which M is only one and needn't be the nearest, so a film's different bonds can give much the same products. In a silicate X may have no second Si, so that the reaction there cuts no bridge between two Si. These reactions missed our thin check against measurements: the lowest energies of reaction were about 1.1 eV (530%) too low, the measured ones lay between our lowest and typical ones, and one of three orders was wrong. In small molecules all four functionals put such tops about 0.2 eV (15%) under CCSD(T)'s, so their agreement doesn't bound the error. A typical value is also unsure by about 0.2 eV (11 to 27%), from the choice of bonds. In films with a metal, a harder search moved values by up to 0.4 eV (about half their size), and a large molecule's typical ones by far more."], "members": [{"member": "P=O", "note": "It's over 3 bonds. M and X stay bonded at 3 of them.", "r²SCAN+rVV10": 2.2, "r²SCAN": 2.21, "rev-vdW-DF2": 2.13, "PBE0-D3(BJ)": 2.2}, {"member": "P–O", "note": "It's over 3 bonds. A doubt at one of them: The path's stretches weren't all joined by saddles' own descents, so it may have a further hump. A doubt at one of them: The path's stretches weren't all joined by saddles' own descents, so it may have a further hump. A doubt at one of them: The path's stretches weren't all joined by saddles' own descents, so it may have a further hump.", "r²SCAN+rVV10": 2.21, "r²SCAN": 2.22, "rev-vdW-DF2": 2.13, "PBE0-D3(BJ)": 2.2}, {"member": "Si–O", "note": "It's over 3 bonds.", "r²SCAN+rVV10": 2.7, "r²SCAN": 2.71, "rev-vdW-DF2": 2.57, "PBE0-D3(BJ)": 2.69}], "agreement": {"margin": 0.1, "all methods": {"on_each_member's_sign": {"agree": 3, "disagree": 0}, "on_each_pair's_order": {"agree": 2, "disagree": 0, "too_close_to_tell": 1}}, "r²SCAN against r²SCAN+rVV10": {"on_each_member's_sign": {"agree": 3, "disagree": 0}, "on_each_pair's_order": {"agree": 2, "disagree": 0, "too_close_to_tell": 1}, "mean_difference": 0.01, "mean_absolute_difference_as_percent_of_the_mean_size": 0.4, "mean_absolute_difference_in_changes_between_members_as_percent_of_their_mean_size": 0.0}, "rev-vdW-DF2 against r²SCAN+rVV10": {"on_each_member's_sign": {"agree": 3, "disagree": 0}, "on_each_pair's_order": {"agree": 2, "disagree": 0, "too_close_to_tell": 1}, "mean_difference": -0.0933, "mean_absolute_difference_as_percent_of_the_mean_size": 3.9, "mean_absolute_difference_in_changes_between_members_as_percent_of_their_mean_size": 12.0}, "PBE0-D3(BJ) against r²SCAN+rVV10": {"on_each_member's_sign": {"agree": 3, "disagree": 0}, "on_each_pair's_order": {"agree": 2, "disagree": 0, "too_close_to_tell": 1}, "mean_difference": -0.00667, "mean_absolute_difference_as_percent_of_the_mean_size": 0.3, "mean_absolute_difference_in_changes_between_members_as_percent_of_their_mean_size": 2.0}}}, {"quantity": "a typical energy of reaction, in eV", "methods_and_checks": ["Plane-wave PAW DFT in VASP 6.6.1, at Γ, in periodic amorphous cells with no surface, which a learned potential quenched or annealed and DFT relaxed. The learned potential PET-MAD searched the bonds, and r²SCAN+rVV10 repeated a few. The other methods are single points at its structures. A molecule H–Y splits across a bond M–X, to give M–Y and X–H. It reacts, with no second one to help it, and energies have no zero-point term. A top is a path's highest saddle, and its barrier counts from the lowest minimum found before it, inside the film. A lowest value is among the few bonds that DFT repeated, and a typical one is a mean over about three near the potential's median. Energies over the free gas include the strain of making room in a cell of fixed volume, which a surface would spare, and which can outweigh the bonds' own energies in a dense film or for a large molecule. At a metal, Y usually ends among several cations, of which M is only one and needn't be the nearest, so a film's different bonds can give much the same products. In a silicate X may have no second Si, so that the reaction there cuts no bridge between two Si. These reactions missed our thin check against measurements: the lowest energies of reaction were about 1.1 eV (530%) too low, the measured ones lay between our lowest and typical ones, and one of three orders was wrong. In small molecules all four functionals put such tops about 0.2 eV (15%) under CCSD(T)'s, so their agreement doesn't bound the error. A typical value is also unsure by about 0.2 eV (11 to 27%), from the choice of bonds. In films with a metal, a harder search moved values by up to 0.4 eV (about half their size), and a large molecule's typical ones by far more."], "members": [{"member": "P=O", "note": "It's over 3 bonds. M and X stay bonded at 3 of them.", "r²SCAN+rVV10": 0.55, "r²SCAN": 0.65, "rev-vdW-DF2": 0.53, "PBE0-D3(BJ)": 0.46}, {"member": "P–O", "note": "It's over 3 bonds.", "r²SCAN+rVV10": 0.28, "r²SCAN": 0.38, "rev-vdW-DF2": 0.31, "PBE0-D3(BJ)": 0.23}, {"member": "Si–O", "note": "It's over 3 bonds.", "r²SCAN+rVV10": 1.32, "r²SCAN": 1.42, "rev-vdW-DF2": 1.21, "PBE0-D3(BJ)": 1.24}], "agreement": {"margin": 0.1, "all methods": {"on_each_member's_sign": {"agree": 3, "disagree": 0}, "on_each_pair's_order": {"agree": 3, "disagree": 0}}, "r²SCAN against r²SCAN+rVV10": {"on_each_member's_sign": {"agree": 3, "disagree": 0}, "on_each_pair's_order": {"agree": 3, "disagree": 0}, "mean_difference": 0.1, "mean_absolute_difference_as_percent_of_the_mean_size": 14.0, "mean_absolute_difference_in_changes_between_members_as_percent_of_their_mean_size": 0.0}, "rev-vdW-DF2 against r²SCAN+rVV10": {"on_each_member's_sign": {"agree": 3, "disagree": 0}, "on_each_pair's_order": {"agree": 3, "disagree": 0}, "mean_difference": -0.0333, "mean_absolute_difference_as_percent_of_the_mean_size": 7.4, "mean_absolute_difference_in_changes_between_members_as_percent_of_their_mean_size": 13.5}, "PBE0-D3(BJ) against r²SCAN+rVV10": {"on_each_member's_sign": {"agree": 3, "disagree": 0}, "on_each_pair's_order": {"agree": 3, "disagree": 0}, "mean_difference": -0.0733, "mean_absolute_difference_as_percent_of_the_mean_size": 10.2, "mean_absolute_difference_in_changes_between_members_as_percent_of_their_mean_size": 3.8}}}]}